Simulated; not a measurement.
{"formula": "Rb2Na(CO3)2", "space_group": "R-3m", "property": "Bader charges", "method": {"name": "r²SCAN, with Bader's analysis of the density", "program": "our DFT code", "known_error": "In our tests on over 100 crystals, our DFT code's and VASP's mean charges of an element differed by 0.01 e in the median, and by about 0.3 e at most, in perchlorates, where our DFT code's match a calculation with all the electrons."}, "notes": ["A Bader charge is not an oxidation state: in a salt it's usually smaller, and in an alloy it also counts how the atoms share the space.", "Our own script averages the atoms' charges, and gives any maximum of the density on a bond between two like atoms of a non-metal or metalloid to those atoms.", "Electrons between the atoms, as in an electride, count as an atom's unless the density has a maximum there.", "The remaining notes are on the crystal's structure and ground state.", "r²SCAN can give a metal moments that are too large, or that the real one lacks, and can choose the wrong order."], "caution": "The crystal's structure or ground state is in some doubt; see the notes after the results.", "values": {"mean_charges_e": {"Rb": 0.88, "Na": 0.91, "C": 2.38, "O": -1.24}, "mean_basin_volumes_Å3": {"Rb": 24.1, "Na": 8.4, "C": 3.1, "O": 16.4}}, "structure": {"cell": {"a": 5.631, "c": 17.622}, "sites": [["Rb", "6c", 0, 0, 0.2155], ["Na", "3a", 0, 0, 0], ["C", "6c", 0, 0, 0.4104], ["O", "18h", 0.1313, 0.8687, 0.5896]], "relaxed_in": "r²SCAN", "starting_structure": "a calculated one from the Alexandria database"}, "ground_state": {"method": "r²SCAN", "program": "our DFT code", "energy_above_hull_meV_per_atom": 15, "magnetic_order": "ferromagnetic", "kind_of_order_is_decided_in_this_method": false}, "notes_on_the_results": {"notes": ["The remaining notes are on the crystal's structure and ground state.", "The magnetic order is undecided, since a rougher run with opposed spins, which are slight within the atomic spheres, ended near or below parallel spins and wasn't followed up.", "The ground state's Fermi level lies about 0.1 eV above a gap of about 0.4 eV, with 1 electron between them for every 11 atoms, and about 0.3 eV below a gap of about 5.2 eV, with 1 hole between them for every 11 atoms. The crystal's carriers and moments are those of holes in its anions' p bands. A functional without exact exchange spreads such holes too far, and so can a hybrid on the same symmetric structure. A real crystal would probably trap them, on single anions or in bonds between two, and not be a magnetic metal."]}, "run_times": {"this_property": ["Our DFT code, r²SCAN single point with Bader charges (11 atoms, 675 k-points, spin-polarised): 18 s on 16 vCPUs (Intel Xeon)."]}}